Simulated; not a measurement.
{"formula": "DyMoO4Cl", "space_group": "C2/m", "property": "point defect", "of": {"defect": "Pm on Dy's site"}, "method": {"name": "r²SCAN supercell at one k-point, searched from several starting structures in PBEsol, corrected for its size, and set against HSE06's band edges, with the 4f electrons of Pm held in the core, as many as Pm³⁺ has", "program": "VASP 6.6.1, with our DFT code for the band edges and the permittivity, and pydefect 0.10.1 for the correction", "known_error": "This sort of defect wasn't checked systematically, but donors' levels deeper than 0.1 eV were 0.4 eV from measured ones on average, and anion vacancies' 0.6 eV; any level at which the 4f shell of Pm gains or loses an electron is missing, and so is any charge that needs one; formation energies were 0.5 eV off for Schottky and Frenkel pairs, nearly all in halides, and a like calculation of neutral oxygen vacancies was 0.8 eV off."}, "notes": ["Charges from +2 to −2 were calculated, in a supercell of 56 atoms whose images lie 9.9 Å apart. There, at one mean-value k-point, away from Γ, VASP relaxed 17 defect structures with PBEsol, and then, with r²SCAN, the best at each charge that the defect held. A relaxation stops, often at its first step in the second functional, once it is predicted to gain under 4 meV more in the first or 8 meV in the second, and that gain is counted. One that runs out of steps may have up to 50 meV left. The size correction (after Kumagai and Oba) uses a static permittivity of 8.2 to 9.9 by axis.", "Aligned by the mean electrostatic potential, HSE06's valence-band top lies 0.52 eV below r²SCAN's, and its conduction-band bottom 0.34 eV above r²SCAN's, whose gap is 2.95 eV with the supercell's settings. The 4f electrons of Dy are held in the core, so any band edge, level or trapping that they would bring is left out. Unless it is said below, a deep level stays put while those edges move, so its depth changes by that edge's shift.", "The competing phases have Dy only as trivalent, so a real phase with another valence could raise the defect's least cost.", "The 4f electrons of Pm are held in the core, so any band edge, level or trapping that they would bring is left out.", "An electron that might trap itself beside it wasn't sought. Only the nearest neighbours are listed, so longer bonds may be left out. In such a compound of Mo, HSE06's gap may be too wide as well as too narrow, and the levels' depths err with it. The edges' error also passes into the formation energies of charged states, and of those with a shallow or localised carrier.", "The remaining notes are on the crystal's structure and ground state.", "Dy is calculated as trivalent, with its 4f electrons held in the core, so their moment and levels are left out. Its PAW file is pslibrary's, regenerated with an added f projector that was set by agreement with VASP.", "The gap in r²SCAN is usually too narrow, but the 4f levels that are left out, above all Pr's and Tb's, can really lie inside a wide gap, and make the real one narrower still."], "caution": "Some of these results are doubtful; see the notes after them.", "structure": {"cell": {"a": 10.223, "b": 7.224, "c": 6.82, "beta": 107.25}, "sites": [["Dy", "4i", 0.2229, 0, 0.1105], ["Mo", "4i", 0.3625, 0, 0.7315], ["O", "4i", 0.2953, 0, 0.4654], ["O", "4i", 0.4584, 0, 0.2007], ["O", "8j", 0.1997, 0.3106, 0.1529], ["Cl", "4i", 0.0092, 0, 0.7636]], "relaxed_in": "r²SCAN", "starting_structure": "a calculated one from the Materials Project"}, "values": {"host_band_gap_eV": 3.8, "stable_charges": [0], "transition_levels": [], "formation_energy_with_fermi_level_at_valence_band_top_eV": {"0": -0.02}, "formation_energy_with_fermi_level_in_mid_gap_eV": -0.02, "growth_for_these_energies": {"favours_the_defect": "most", "chemical_potentials_from_elements_at_0_K_eV": {"Pm": -7.38, "Dy": -7.56}, "in_equilibrium_with": ["solid PmMoO₄Cl (structure by analogy)"]}}, "ground_state": {"method": "r²SCAN", "program": "our DFT code", "energy_above_hull_meV_per_atom": 0, "magnetic_order_without_4f_moments": "none"}, "notes_on_the_results": {"notes": ["At a charge of 0, it has 6 O at 2.34 to 2.59 Å and 2 Cl at 2.76 to 2.79 Å, where Dy had 6 O at 2.28 to 2.56 Å and 2 Cl at 2.70 to 2.75 Å. At a charge of +1 the defect has the localised hole. It is shared by two Cl, which close from 3.29 to 2.70 Å and hold 46% of its orbital each.", "The following capture's numbers are only for information, and aren't settled, since the energy of one of its two charges isn't. At a charge of +1 the defect can capture an electron from the conduction-band bottom, which frees 2.90 eV. The atoms then move, by 5.5 amu^½ Å in mass-weighted distance, and give 1.37 eV to phonons, so the emission peaks at 1.53 eV. Of that relaxation, 0.31 eV is the correction for the cell's size, mostly for the ions' polarisation beyond it. The motion and its forces are only those within the cell. By the forces that set off that motion, the phonons' mean energy is 33 meV, and so the Huang–Rhys factor is 41. That makes the band 0.50 eV wide at half its height in the cold, and 0.67 eV at 300 K. The two states' parabolas cross 0.43 eV up, which is the classical barrier to capture without light. Any error in HSE06's gap passes into these energies.", "A hole traps itself beside it by 0.90 eV, and in the perfect crystal by 0.85 eV, so the defect hardly binds it, and the energy and levels at a charge of +1 aren't counted.", "These numbers aren't settled, and are only for information. With the Fermi level at the valence-band top, the formation energy came out at 1.60 eV at a charge of +2 and −0.92 eV at +1. A localised carrier's energy is from an orbital of the distorted cell without it, and moves with its band edge from r²SCAN to HSE06. Counted from the valence-band top, the runs put the level (+1/0) at 0.90 eV.", "Cl₂ and O₂ are taken as no richer than at 1000 K and 1 bar, and all else is at 0 K. When neutral it costs about nothing, so it mixes freely with the host."]}, "run_times": {"this_property": ["Our DFT code, r²SCAN single point (14 atoms, 48 k-points): 18 s on 4 vCPUs (Intel Xeon).", "Our DFT code, HSE06 single point with band energies (14 atoms, 48 k-points, bands at 5 k-points): 2.0 min on 16 vCPUs (Intel Xeon).", "Our DFT code, r²SCAN single point with band energies (14 atoms, 84 k-points, bands at 4 k-points): 22 s on 4 vCPUs (Intel Xeon).", "Our DFT code, r²SCAN DFPT Γ-point phonons, permittivity and Born charges with their ground state (14 atoms, 48 k-points): 9.4 min on 16 vCPUs (Intel Xeon).", "pydefect, finite-size charge corrections, 20 runs: 2 to 4 s each on 4 vCPUs, summing to 48 s.", "Its runs, timed or not, include those on the perfect crystal, and any on an element, but not those behind its hull of competing phases."]}}